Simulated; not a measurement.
{"guest": "B", "face": "Ir(111)", "about": "B on the face and between the atoms under it. That bears on whether it gathers at the face of a growing film of Ir, or is buried in it. The face was cut from the crystal with a = 3.86 Å.", "coverage": "1 B atom in the cell, or 1.7 on each nm²", "method": "Plane-wave PAW DFT in VASP 6.6.1, with its usual datasets at 450 eV. rev-vdW-DF2 made the structures, from the proposals of the learned potential PET-MAD. RPBE, BEEF-vdW and r²SCAN+rVV10 are single points on those, with all lengths scaled to each one's own lattice. The face is an ideal one, in a small cell with no other defect, and energies are electronic unless they say otherwise. The slab is Ir54, 11.1 Å thick with its lowest 18 atoms held, in a cell of 0.58 nm² by 24.6 Å. Its k-mesh is 3×3 for structures and 4×4 shifted for energies, which are extrapolated from a Gaussian smearing of 0.2 eV, and have a dipole correction. The slab's runs have no spin, and each state was tested for a magnet from one start in rev-vdW-DF2. Against rev-vdW-DF2's, lengths are +0.7% in RPBE, +0.6% in BEEF-vdW, -0.4% in r²SCAN+rVV10. A depth is measured from the surface that a ball of radius 4 Å traces as it rolls over the film's nuclei. An atom is on the face where that is negative, shallow down to 2.15 Å, and deep from there to 4.3 Å.", "search": "PET-MAD relaxed 58 starts of the atom, on the face and under it, and found 10 minima that leave the other atoms on their sites. DFT relaxed the lowest few of each zone. A zone's state is the lowest that ended there. Any structure in which whole planes of the film had slid was set aside, even if lower, since these values are for the unfaulted film. PET-MAD then tried 39 bands between near minima, and 48 pushes of the atom. A top is the highest saddle that DFT converged on the lowest route that was found between two states, and was followed down on both sides. A route may begin at any site on the face whose depth is less than −0.8 Å, since moves along the face are taken to be easier. A lower state or route may exist, and a hop this near the face needn't have the bulk's barrier.", "known_errors": ["Our check against measurements, mostly quoted ones, had only lone atoms in pure metals, with no halogen and only two on a lattice site. It added the interstitials' zero-point energies. For the deepest H's energy against the enthalpy of solution in the bulk, in 14 cases (H), rev-vdW-DF2 was off by a mean 0.11 eV (24% of their mean size), and by 21% in the changes between them, which met our mark. The first figure is 42% in RPBE, 52% in BEEF-vdW and 23% in r²SCAN+rVV10. For the face's state against the deepest, beside the enthalpy of segregation, in 15 cases (C, S, Si and H), rev-vdW-DF2 was off by a mean 0.29 eV (23% of their mean size), and by 56% in the changes between them, which missed our mark. The first figure is 25% in RPBE, 25% in BEEF-vdW and 30% in r²SCAN+rVV10. Those on a lattice site were off by 0.70 eV (50%) and 0.75 eV (79%), against measurements that we had marked beforehand as weak.", "For the barriers against measured ones, most of which are of diffusion in the bulk and were set beside the inner hop's, in 15 cases (C, H, N and O), rev-vdW-DF2 was off by a mean 0.24 eV (18% of their mean size), and by 34% in the changes between them, which missed our mark. The first figure is 17% in RPBE, 19% in BEEF-vdW and 19% in r²SCAN+rVV10.", "In random samples, the differences between a case's states and tops moved by a mean 0.01 eV (1% of their mean size) and at most 0.10 eV, in 174 cases, with two more k-points each way in rev-vdW-DF2. Lone atoms' formation energies then moved by a mean 0.01 eV (1% of their mean size) and at most 0.14 eV, in 171 cases. The Bader charges' grid wasn't tested.", "Our DFT code, a second code with its own datasets, differed on the energies between states and tops by a mean 0.02 eV (1% of their mean size) and at most 0.14 eV, in 122 cases, and in r²SCAN+rVV10 by a mean 0.02 eV (1% of their mean size) and at most 0.15 eV, in 122 cases. It didn't repeat the formation energies.", "On lattice sites, a larger slab moved those differences in rev-vdW-DF2 by a mean 0.11 eV (13% of their mean size) and at most 0.53 eV, in 18 cases, and the formation energies by a mean 0.09 eV (5% of their mean size) and at most 0.59 eV, in 20 cases.", "Between the atoms, a larger slab moved those differences in rev-vdW-DF2 by a mean 0.08 eV (4% of their mean size) and at most 0.37 eV, in 9 cases, and the formation energies by a mean 0.05 eV (4% of their mean size) and at most 0.20 eV, in 9 cases.", "With three times the starts, on the same potential, 1 of 119 states and 1 of 15 tops were new or over 0.05 eV lower."], "states": {"on the face": {"formation_energy_eV": {"from": "BH3 less 3/2 H2, in the gas", "rev-vdW-DF2": -1.44, "RPBE": -1.19, "BEEF-vdW": -1.19, "r²SCAN+rVV10": -1.48, "range": "0.29 eV, 22% of their mean size", "signs": "agree"}, "in_rev-vdW-DF2": {"depth_Å": -1.49, "height_over_the_clean_face's_outermost_atoms_Å": 1.18, "nearest_neighbours_Å": {"Ir": [2.02, 2.02, 2.02]}, "bader_charge_e": 0.47, "largest_move_of_a_film_atom_Å": 0.12, "strain_energy_of_the_film_without_its_guests_on_the_structures_mesh_eV": 0.24, "wavenumbers_cm-1": "488 493 605", "it_and_its_neighbours_Å": "B 0.00 0.00 1.18; Ir -1.46 -0.84 0.06; Ir 1.46 -0.84 0.06; Ir 0.00 1.68 0.06"}}, "shallow": {"formation_energy_eV": {"from": "BH3 less 3/2 H2, in the gas", "rev-vdW-DF2": -0.8, "RPBE": -0.66, "BEEF-vdW": -0.75, "r²SCAN+rVV10": -0.74, "range": "0.14 eV, 19% of their mean size", "signs": "agree"}, "energy_over_that_on_the_face_eV": {"rev-vdW-DF2": 0.64, "RPBE": 0.53, "BEEF-vdW": 0.45, "r²SCAN+rVV10": 0.74, "range": "0.29 eV, 49% of their mean size", "signs": "agree"}, "in_rev-vdW-DF2": {"depth_Å": 0.73, "height_over_the_clean_face's_outermost_atoms_Å": -0.89, "nearest_neighbours_Å": {"Ir": [2.07, 2.07, 2.07, 2.12, 2.12, 2.13]}, "bader_charge_e": 0.37, "largest_move_of_a_film_atom_Å": 0.28, "strain_energy_of_the_film_without_its_guests_on_the_structures_mesh_eV": 1.24, "wavenumbers_cm-1": "593 597 640", "it_and_its_neighbours_Å": "B 0.00 0.00 -0.89; Ir -1.50 0.87 0.23; Ir 1.50 0.86 0.24; Ir 0.00 -1.73 0.24; Ir -1.42 -0.82 -2.24; Ir 1.42 -0.82 -2.24; Ir 0.00 1.64 -2.24"}}, "deep": {"formation_energy_eV": {"from": "BH3 less 3/2 H2, in the gas", "rev-vdW-DF2": -0.28, "RPBE": -0.15, "BEEF-vdW": -0.26, "r²SCAN+rVV10": -0.19, "range": "0.13 eV, 59% of their mean size", "signs": "agree"}, "energy_over_that_on_the_face_eV": {"rev-vdW-DF2": 1.16, "RPBE": 1.04, "BEEF-vdW": 0.94, "r²SCAN+rVV10": 1.3, "range": "0.36 eV, 32% of their mean size", "signs": "agree"}, "in_rev-vdW-DF2": {"depth_Å": 3.18, "height_over_the_clean_face's_outermost_atoms_Å": -3.24, "nearest_neighbours_Å": {"Ir": [2.07, 2.07, 2.07, 2.07, 2.07, 2.07]}, "bader_charge_e": 0.39, "largest_move_of_a_film_atom_Å": 0.18, "strain_energy_of_the_film_without_its_guests_on_the_structures_mesh_eV": 1.02, "wavenumbers_cm-1": "676 678 690", "it_and_its_neighbours_Å": "B 0.00 0.00 -3.24; Ir 0.00 1.67 -4.45; Ir -1.45 -0.84 -4.45; Ir 1.45 -0.84 -4.45; Ir 0.00 -1.68 -2.03; Ir 1.46 0.84 -2.03; Ir -1.46 0.84 -2.03"}}}, "barriers": {"rates": "By transition-state theory for one atom, at kT/h over the highest in free energy of the top and the two states, with no tunnelling or count of equivalent paths. Only that atom vibrates, harmonically and as in rev-vdW-DF2, with modes under 50 cm⁻¹ raised to that. At a top it has the two modes across its own motion.", "°C": [200, 300, 400], "from the face to the shallow state": {"route": "PET-MAD's route has 3 saddles, of which DFT tried the highest 3.", "inward": {"barrier_eV": {"rev-vdW-DF2": 1.66, "RPBE": 1.5, "BEEF-vdW": 1.5, "r²SCAN+rVV10": 1.71, "range": "0.21 eV, 13% of their mean size"}, "rev-vdW-DF2_zero_point_change_to_the_top_eV": -0.02, "rev-vdW-DF2_prefactor_at_300_°C_per_s": "7.9e+12", "log10_rate_constant_per_s": {"rev-vdW-DF2": [-4.6, -1.5, 0.6], "RPBE": [-2.8, -0.1, 1.9], "BEEF-vdW": [-2.9, -0.1, 1.8], "r²SCAN+rVV10": [-5.1, -1.9, 0.3], "range": [2.3, 1.8, 1.6]}}, "outward": {"barrier_eV": {"rev-vdW-DF2": 1.02, "RPBE": 0.96, "BEEF-vdW": 1.06, "r²SCAN+rVV10": 0.96, "range": "0.10 eV, 10% of their mean size"}, "rev-vdW-DF2_zero_point_change_to_the_top_eV": -0.04, "rev-vdW-DF2_prefactor_at_300_°C_per_s": "9.6e+12", "log10_rate_constant_per_s": {"rev-vdW-DF2": [2.5, 4.4, 5.7], "RPBE": [3.1, 4.8, 6.1], "BEEF-vdW": [2.1, 4.0, 5.4], "r²SCAN+rVV10": [3.1, 4.8, 6.1], "range": [1.0, 0.8, 0.7]}}, "top_in_rev-vdW-DF2": {"depth_Å": -0.96, "height_over_the_clean_face's_outermost_atoms_Å": 0.87, "nearest_neighbours_Å": {"Ir": [1.95, 2.02, 2.02]}, "bader_charge_e": 0.61, "largest_move_of_a_film_atom_Å": 1.18, "strain_energy_of_the_film_without_its_guests_on_the_structures_mesh_eV": 2.5, "wavenumbers_cm-1": "492 728", "it_and_its_neighbours_Å": "B 0.00 0.00 0.87; Ir 1.68 -0.97 1.03; Ir -0.18 1.80 -0.02; Ir -1.65 -0.75 -0.02"}, "minima_on_its_two_sides_in_rev-vdW-DF2": {"outer": {"is": "on the face", "depth_Å": -1.49, "eV_against_the_top_on_the_structures_mesh": -1.71}, "inner": {"is": "shallow", "depth_Å": 0.41, "eV_against_the_top_on_the_structures_mesh": -0.43}}}, "from the shallow state to the deep state": {"route": "PET-MAD's route has 1 saddle. DFT tried the tops of 3 routes.", "inward": {"barrier_eV": {"rev-vdW-DF2": 3.44, "RPBE": 3.22, "BEEF-vdW": 3.29, "r²SCAN+rVV10": 3.55, "range": "0.33 eV, 10% of their mean size"}, "rev-vdW-DF2_zero_point_change_to_the_top_eV": -0.04, "rev-vdW-DF2_prefactor_at_300_°C_per_s": "1.0e+13", "log10_rate_constant_per_s": {"rev-vdW-DF2": [-23.3, -16.9, -12.4], "RPBE": [-20.9, -15.0, -10.8], "BEEF-vdW": [-21.7, -15.6, -11.3], "r²SCAN+rVV10": [-24.5, -17.9, -13.2], "range": [3.6, 2.9, 2.4]}}, "outward": {"barrier_eV": {"rev-vdW-DF2": 2.92, "RPBE": 2.72, "BEEF-vdW": 2.8, "r²SCAN+rVV10": 3.0, "range": "0.28 eV, 10% of their mean size"}, "rev-vdW-DF2_zero_point_change_to_the_top_eV": -0.05, "rev-vdW-DF2_prefactor_at_300_°C_per_s": "1.2e+13", "log10_rate_constant_per_s": {"rev-vdW-DF2": [-17.6, -12.2, -8.4], "RPBE": [-15.4, -10.4, -6.8], "BEEF-vdW": [-16.3, -11.1, -7.5], "r²SCAN+rVV10": [-18.4, -12.8, -8.9], "range": [3.0, 2.4, 2.1]}}, "top_in_rev-vdW-DF2": {"depth_Å": 1.76, "height_over_the_clean_face's_outermost_atoms_Å": -1.79, "nearest_neighbours_Å": {"Ir": [1.98, 2.04, 2.09, 2.34]}, "bader_charge_e": 0.59, "largest_move_of_a_film_atom_Å": 1.6, "strain_energy_of_the_film_without_its_guests_on_the_structures_mesh_eV": 4.36, "wavenumbers_cm-1": "394 819", "it_and_its_neighbours_Å": "B 0.00 0.00 -1.79; Ir -0.47 1.68 -0.84; Ir 1.34 -1.47 -2.22; Ir -1.44 -1.47 -2.16; Ir 1.38 0.01 0.10"}, "minima_on_its_two_sides_in_rev-vdW-DF2": {"outer": {"is": "shallow", "depth_Å": 0.73, "eV_against_the_top_on_the_structures_mesh": -3.49}, "inner": {"is": "deep", "depth_Å": 3.18, "eV_against_the_top_on_the_structures_mesh": -2.97}}}}, "run_times": ["rev-vdW-DF2 single points on a crystal at several volumes in VASP (1 atoms): 359 s on 16 vCPUs (AMD EPYC).", "RPBE single points on a crystal at several volumes in VASP (1 atoms): 35 s on 16 vCPUs (AMD EPYC).", "BEEF-vdW single points on a crystal at several volumes in VASP (1 atoms): 226 s on 16 vCPUs (Intel Xeon).", "r²SCAN+rVV10 single points on a crystal at several volumes in VASP (1 atoms): 80 s on 16 vCPUs (AMD EPYC).", "a search with the learned potential PET-MAD, 6 runs (54 to 55 atoms): 3 to 2,518 s each on 16 vCPUs (AMD EPYC, Intel Xeon).", "rev-vdW-DF2 relaxation of a slab in VASP, with the learned potential PET-MAD choosing the steps, 9 runs (54 to 55 atoms): 743 to 1,618 s each on 16 vCPUs (AMD EPYC, Intel Xeon).", "rev-vdW-DF2 single point on a slab in VASP, with Bader's charges by critic2, 6 runs (54 to 55 atoms): 406 to 598 s each on 16 vCPUs (AMD EPYC).", "RPBE, BEEF-vdW and r²SCAN+rVV10 single points on a slab in VASP, 6 runs (54 to 55 atoms): 1,605 to 3,205 s each on 16 vCPUs (AMD EPYC, Intel Xeon).", "rev-vdW-DF2 test for spin in VASP (54 atoms): 1,408 s on 16 vCPUs (AMD EPYC).", "rev-vdW-DF2 test for spin, force constants of a guest, and single point without it in VASP, 5 runs (55 atoms): 2,377 to 4,331 s each on 16 vCPUs (AMD EPYC, Intel Xeon).", "rev-vdW-DF2 search for a saddle in VASP, with the learned potential PET-MAD choosing the steps, 6 runs (55 atoms): 1,347 to 4,984 s each on 16 vCPUs (AMD EPYC, Intel Xeon).", "rev-vdW-DF2 relaxations from a saddle's two sides in VASP, with the learned potential PET-MAD choosing the steps, 2 runs (55 atoms): 3,390 to 4,384 s each on 16 vCPUs (AMD EPYC).", "rev-vdW-DF2 band between two minima in VASP, with the learned potential PET-MAD choosing the steps (55 atoms): 21,974 s on 32 vCPUs (AMD EPYC).", "rev-vdW-DF2 relaxation of a molecule, and its single points in four functionals, in VASP, 2 runs (2 to 4 atoms): 132 to 462 s each on 16 vCPUs (AMD EPYC)."]}